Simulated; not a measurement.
{"formula": "Na2UO2(BO3)", "space_group": "Cmcm", "property": "orbital make-up of the electronic states", "method": {"name": "r²SCAN+U (U = 1 eV on uranium), with Löwdin's projections of the states", "program": "dft", "known_error": "We haven't tested it with a U on an f shell, and without a U another choice of orbitals often changes a share by 10 to 60% of itself, and typically moves a centre by 0.1 eV, or by 0.3 for an early metal's d and 0.7 for a metal's p."}, "notes": ["The DFT code projects the states on free atoms' orbitals, made orthogonal by Löwdin's method, and our own script averages over energy, so counts and shares are approximate.", "A shell's centre is the mean energy of the middle 80% of its filled states, over all its element's atoms, and its marks are the means around their 10% and 90% points. Its count includes its share of the bonds, so a formally empty shell has one too.", "What a shell has below the lowest energy that is counted, as in the 2s bands of N, O and F, is left out, so its count can be short.", "Energies are from the valence-band top, and states are counted down to −12 eV. A shell may have gaps between its marks, so its centre is a mean and needn't be a level. Weight in a distant band can pull a mark far out, and the centre too.", "The U lowers the filled states of the shell that it acts on and raises the empty ones, so these figures depend on its size.", "In reality the 5f states of U are much changed by spin–orbit coupling and by correlation, which are left out, so their figures are only a rough guide.", "The shares of the highest filled and the lowest empty state are means over any states that are degenerate with them. Those within 0.3 eV can differ, since a flatter band nearby can outweigh that state.", "The rest of the states lies in shells that aren't named, such as most elements' outer s, or in no orbital, as between the atoms. Most metals' empty p shells aren't projected on, so their neighbours' counts and shares take in part of that weight.", "The d shell of U is wide enough to take in part of the neighbours' states, so its weight in the filled states can be too high.", "The remaining notes are on the crystal's structure and ground state.", "The ground state's moments on uranium are the spins alone, without the orbital moments that spin–orbit coupling brings. The real moments on uranium, and their order, may be quite different, or they may vanish.", "In our tests on UO₂, CeO₂ and CeF₃, the gap in r²SCAN+U was about 1 to 3 eV too narrow (against the measured gaps in Chen and Kaltsoyannis, J. Phys. Chem. C 126, 11426, 2022; Lukens et al., Chemical Science, 2023; and Itoh et al., Journal of Luminescence, 2009).", "With spin–orbit coupling a gap in r²SCAN+U is usually too narrow, so it needn't be nearer the real one than the gap without.", "r²SCAN+U can choose the wrong magnetic order, or give one to a crystal that really has none."], "caution": "The crystal's structure or ground state is in some doubt; see the notes after the results.", "structure": {"cell": {"a": 9.941, "b": 6.626, "c": 6.972}, "sites": [["Na", "8e", 0.1873, 0, 0], ["U", "4c", 0, 0.356, 0.25], ["B", "4c", 0, 0.802, 0.25], ["O", "4c", 0, 0.0074, 0.25], ["O", "8f", 0, 0.3075, 0.5826], ["O", "8g", 0.1924, 0.3424, 0.25]], "relaxed_in": "r²SCAN+U (U = 1 eV on uranium)", "starting_structure": "a calculated one from the Open Quantum Materials Database"}, "values": {"filled_shells": {"U 6d": {"electrons_per_atom": 1.7, "centre_eV": -4.63, "lower_mark_eV": -7.0, "upper_mark_eV": -3.2}, "U 5f": {"electrons_per_atom": 2.7, "centre_eV": -1.71, "lower_mark_eV": -4.1, "upper_mark_eV": 0.0}, "B 2p": {"electrons_per_atom": 1.1, "centre_eV": -5.95, "lower_mark_eV": -6.8, "upper_mark_eV": -4.5}, "O 2p": {"electrons_per_atom": 4.8, "centre_eV": -3.8, "lower_mark_eV": -6.6, "upper_mark_eV": -2.3}}, "shares_within_0.3_eV_of_the_valence_band_top_percent": {"U 5f": 97, "O 2p": 3}, "shares_within_0.3_eV_of_the_conduction_band_bottom_percent": {"U 5f": 92, "O 2p": 4, "U 6d": 2, "the rest": 2}, "shares_of_the_highest_filled_state_percent": {"U 5f": 97, "O 2p": 3}, "shares_of_the_lowest_empty_state_percent": {"U 5f": 95, "O 2p": 2, "U 6d": 1, "the rest": 1}}, "ground_state": {"method": "r²SCAN+U", "program": "dft", "energy_above_hull_meV_per_atom": 0, "magnetic_order": "antiferromagnetic"}, "notes_on_the_results": {"notes": ["The remaining notes are on the crystal's structure and ground state.", "The electrons with a U may settle in several states, and this is the lowest that a search found in this cell."]}, "run_times": {"this_property": ["r²SCAN+U single point with density of states (18 atoms, 100 k-points, 800-point k-mesh for the density of states, spin-polarised): 86 s on 16 vCPUs (AMD EPYC)."]}}